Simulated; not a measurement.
{"formula": "Ge", "crystal": "Ge", "space_group": "Fd-3m", "property": "how much a point defect lowers the lattice thermal conductivity", "of": {"defect": "Ta on Ge's site", "site": "8a (0.125, 0.125, 0.125)", "charge": -1, "unpaired_electrons": 2, "guest's_distance_from_that_site_in_r²SCAN_Å": 0.0, "masses_amu": {"Ta": 180.9, "Ge": 72.6}, "1e20_per_cm3_as_percent_of_the_atoms": 0.23}, "series": ["Defects on Ge's site in Ge, at a charge of −1, as scatterers of heat", "Ta on Ge's site in Ge, at each charge, as a scatterer of heat", "Ta on Ge's site in different crystals, at a charge of −1, as a scatterer of heat"], "method": {"programs": "VASP 6.6.1 for the forces, phono3py 4.13 for three-phonon scattering and the Boltzmann equation, FourPhonon 1.3 for four-phonon scattering, and our own scripts for the sum over the three lowest branches, isotope scattering (by Tamura's formula), relaxations, force constants and T-matrix", "steps": ["The defect's spin and starting structure were taken from a separate search of ours in VASP, among several structures. By that search's energies in r²SCAN, set against HSE06's band edges, this is its stable charge for Fermi levels from 0.31 to 0.76 eV above the valence-band top, in a gap of 0.76 eV.", "It was relaxed in r²SCAN in supercells of 64 and 216 sites, and from r²SCAN's structure in HSE06 and in PBEsol in 64, each at that method's own lattice constants, in a uniform background charge, with its spin held. Since one k-point can distort a defect in the small supercell, r²SCAN relaxed it there with 4 symmetric ones, and the force that one alone then leaves was taken out of the other two methods' relaxations. Its distances and stretching constants are given for the large supercell in r²SCAN, and for the small one in the other two. ", "In each of those, force constants were calculated for the guest and its first neighbours, and for any far-moved or spin-bearing atoms and their neighbours, by moves of ±0.02 Å, with symmetry used for equivalent atoms. In r²SCAN's small supercell that was done for the nearest 17 atoms, out to about the second neighbours, and every method takes the outer ones' part from there. HSE06 and PBEsol take the change from the small supercell to the large one from r²SCAN. Further out, to about 11 Å, the change in the force constants comes from the defect's strain and the pure crystal's third-order constants.", "Each phonon's rate of scattering is the T-matrix's, which holds to all orders for one defect in an endless crystal (after Mingo and others, 2010). It's averaged over the defect's orientations, multiplied by the concentration, and added to the phonon's other rates. A rate that is given for a frequency is a weighted mean over the phonons within about 12% of it, each scaled to it as the fourth power (or within about 20% and as the square, for the pure crystal's). So near a sharp resonance it can be far from the rate at that very frequency. Mass and bonds interfere, so their separate parts don't add up to the whole. A resonance here is a frequency at which one scattering channel's phase shift rises through an odd multiple of π/2, where that channel scatters as strongly as it can. It may be sharp or very broad, and is counted only if the shift goes on by at least 0.1π before it falls back. The shifts are found with the crystal's spectrum smoothed over about 0.2% of its highest frequency, so a resonance that needs a sharper feature of that spectrum, such as a flat band's edge, isn't counted. In 200 tests on coarser grids of frequencies and wavevectors, 96% gave the same result within 3%. In the others the lowest resonance moved by up to 60%, or was found on only one grid.", "The pure crystal was relaxed in each method, at 0 K and with no thermal expansion. HSE06's was relaxed in r²SCAN with the hybrid's change in the forces and stress added, as found in a supercell of 64 atoms.", "Its harmonic force constants come from moving each atom by ±0.02 Å, in r²SCAN in a supercell of 216 atoms. HSE06's and PBEsol's are those, plus the method's own difference from r²SCAN in 64 atoms. Each supercell has one k-point, away from Γ, and a cutoff of 420 eV. The host's Ge has its d shell in the PAW core.", "Its third- and fourth-order constants were fitted to the forces in small, randomly shaken supercells, in r²SCAN and in PBEsol. HSE06 has no fit of its own. It takes r²SCAN's, with the third order multiplied by 1.01, the ratio of the two methods' cubic forces in one shaken supercell.", "The conductivity is the lattice's alone, with three-phonon, four-phonon and natural isotope scattering, and is a mean over directions unless one is named. Relaxation times were summed over a mesh of 29,791 wavevectors, except in the three lowest branches, which our own script summed over 6,000 distinct ones that crowd towards Γ. There the three- and four-phonon rates are interpolated, with the three-phonon ones near Γ calculated on meshes two and four times as fine. For longer waves than were calculated, both are taken to fall as the square of the frequency. What the full solution of the Boltzmann equation adds to the relaxation times' result was taken from a mesh of 9,261 wavevectors, and the tunnelling between branches was added."], "known_error": "This method missed our pass mark against measurements at 300 K. For 11 impurities that give few free carriers, r²SCAN's added thermal resistivity is typically off by a factor of 1.6, either way, where the mark was 1.5. The worst three are off by 2.5 to 3, and the conductivity itself typically by 22%. Of 21 pairs of their samples that differ clearly, 15 are in the right order. A twelfth impurity gave no result. It's much worse for dopants that give free carriers. For five in Si, 3C-SiC and GaN, the measured added resistivity is typically four times r²SCAN's, and can be far more, probably because the carriers' own scattering is left out. So these values aren't those of a crystal with that many free carriers. The change in the force constants is cut off beyond the nearest atoms, in every method alike. Against r²SCAN's own forces for a frozen sound wave, on ten dopants, that put the bonds' part of the scattering off by about 10% in the middle of the acoustic band, and by a typical factor of 1.5 (2.7 at worst) at the lowest frequencies tested, either way. Against published calculations of 12 defects, r²SCAN's added resistivity is within 40% for nine. For three shallow dopants it's about two to four times smaller than theirs, which we haven't explained."}, "results": {"r²SCAN": {"mean_conductivity_at_300_K_without_free_carriers_W_per_m_K": {"pure": 57.9, "1e17 per cm³": 57.8, "1e18 per cm³": 56.7, "1e19 per cm³": 50.1, "1e20 per cm³": 31.9, "1e21 per cm³": 11.9}, "defects_per_cm3_that_lower_it_by": {"a tenth": 6.6e+18, "half": 1.4e+20}, "with_1e20_defects_per_cm3": {"fall_at_300_K_percent": 45, "added_thermal_resistivity_at_300_K_m_K_per_kW": 14, "conductivity_at_300_K_with_part_of_the_scattering_W_per_m_K": {"the change of mass alone": 39.4, "the change of the bonds alone": 36.6}, "other_conductivities_W_per_m_K": {"at 200 K": {"pure": 90.7, "with_defects": 43.3}, "at 400 K": {"pure": 42.4, "with_defects": 25.5}, "at 600 K": {"pure": 27.0, "with_defects": 18.2}, "with boundaries that limit free paths to 20 nm, at 300 K": {"pure": 8.64, "with_defects": 6.5}, "with boundaries that limit free paths to 100 nm, at 300 K": {"pure": 19.9, "with_defects": 12.0}, "with boundaries that limit free paths to 1000 nm, at 300 K": {"pure": 37.5, "with_defects": 19.3}}, "below_which_half_of_the_heat_is_carried_by_relaxation_times_at_300_K": {"frequency_THz": {"pure": 1.7}, "free_path_nm": {"pure": 270}}, "mean_scattering_rates_of_phonons_at_300_K_per_ns": {"0.5 THz": {"by_the_defects": 0.09, "by_their_mass_alone": 0.026, "by_their_bonds_alone": 0.063, "in_the_pure_crystal": 0.72}, "1 THz": {"by_the_defects": 1.8, "by_their_mass_alone": 0.59, "by_their_bonds_alone": 1.2, "in_the_pure_crystal": 3.2}, "1.5 THz": {"by_the_defects": 21, "by_their_mass_alone": 7.6, "by_their_bonds_alone": 11, "in_the_pure_crystal": 8.7}, "2 THz": {"by_the_defects": 170, "by_their_mass_alone": 55, "by_their_bonds_alone": 100, "in_the_pure_crystal": 21}, "3 THz": {"by_the_defects": 71, "by_their_mass_alone": 21, "by_their_bonds_alone": 56, "in_the_pure_crystal": 58}, "4 THz": {"by_the_defects": 15, "by_their_mass_alone": 8.4, "by_their_bonds_alone": 9.9, "in_the_pure_crystal": 55}}}, "lowest_resonance": {"frequency_THz": 1.9}, "the_guest's_neighbours": [{"to": "4 Ge", "distance_Å": 2.52, "stretching_constant_eV_per_Å2": 9.8}], "Ge's_neighbours_in_the_pure_crystal": [{"to": "4 Ge", "distance_Å": 2.46, "stretching_constant_eV_per_Å2": 6.8}], "principal_stiffnesses_against_moving_that_atom_alone_eV_per_Å2": {"Ta": [15.7, 15.7, 15.7], "Ge in the pure crystal": [11.7, 11.7, 11.7]}}, "HSE06": {"mean_conductivity_at_300_K_without_free_carriers_W_per_m_K": {"pure": 63.6, "1e17 per cm³": 63.5, "1e18 per cm³": 62.1, "1e19 per cm³": 54.1, "1e20 per cm³": 33.8, "1e21 per cm³": 12.3}, "defects_per_cm3_that_lower_it_by": {"a tenth": 5.6e+18, "half": 1.2e+20}, "with_1e20_defects_per_cm3": {"fall_at_300_K_percent": 47, "added_thermal_resistivity_at_300_K_m_K_per_kW": 14, "conductivity_at_300_K_with_part_of_the_scattering_W_per_m_K": {"the change of mass alone": 42.8, "the change of the bonds alone": 38.9}, "other_conductivities_W_per_m_K": {"at 200 K": {"pure": 99.6, "with_defects": 45.7}, "at 400 K": {"pure": 46.5, "with_defects": 27.1}, "at 600 K": {"pure": 29.7, "with_defects": 19.5}, "with boundaries that limit free paths to 20 nm, at 300 K": {"pure": 8.86, "with_defects": 6.59}, "with boundaries that limit free paths to 100 nm, at 300 K": {"pure": 20.7, "with_defects": 12.2}, "with boundaries that limit free paths to 1000 nm, at 300 K": {"pure": 39.8, "with_defects": 19.8}}, "below_which_half_of_the_heat_is_carried_by_relaxation_times_at_300_K": {"frequency_THz": {"pure": 1.7}, "free_path_nm": {"pure": 320}}, "mean_scattering_rates_of_phonons_at_300_K_per_ns": {"0.5 THz": {"by_the_defects": 0.093, "by_their_mass_alone": 0.025, "by_their_bonds_alone": 0.067, "in_the_pure_crystal": 0.64}, "1 THz": {"by_the_defects": 1.9, "by_their_mass_alone": 0.56, "by_their_bonds_alone": 1.3, "in_the_pure_crystal": 2.8}, "1.5 THz": {"by_the_defects": 24, "by_their_mass_alone": 6.8, "by_their_bonds_alone": 11, "in_the_pure_crystal": 8.0}, "2 THz": {"by_the_defects": 180, "by_their_mass_alone": 57, "by_their_bonds_alone": 110, "in_the_pure_crystal": 18}, "3 THz": {"by_the_defects": 74, "by_their_mass_alone": 21, "by_their_bonds_alone": 61, "in_the_pure_crystal": 58}, "4 THz": {"by_the_defects": 20, "by_their_mass_alone": 9.0, "by_their_bonds_alone": 14, "in_the_pure_crystal": 53}}}, "lowest_resonance": {"frequency_THz": 1.8}, "the_guest's_neighbours": [{"to": "4 Ge", "distance_Å": 2.52, "stretching_constant_eV_per_Å2": 10.1}], "Ge's_neighbours_in_the_pure_crystal": [{"to": "4 Ge", "distance_Å": 2.46, "stretching_constant_eV_per_Å2": 7.2}], "principal_stiffnesses_against_moving_that_atom_alone_eV_per_Å2": {"Ta": [15.6, 15.6, 15.6], "Ge in the pure crystal": [12.1, 12.1, 12.1]}}, "PBEsol": {"mean_conductivity_at_300_K_without_free_carriers_W_per_m_K": {"pure": 48.4, "1e17 per cm³": 48.3, "1e18 per cm³": 47.2, "1e19 per cm³": 41.0, "1e20 per cm³": 25.5, "1e21 per cm³": 9.41}, "defects_per_cm3_that_lower_it_by": {"a tenth": 5.4e+18, "half": 1.2e+20}, "with_1e20_defects_per_cm3": {"fall_at_300_K_percent": 47, "added_thermal_resistivity_at_300_K_m_K_per_kW": 19, "conductivity_at_300_K_with_part_of_the_scattering_W_per_m_K": {"the change of mass alone": 34.2, "the change of the bonds alone": 28.1}, "other_conductivities_W_per_m_K": {"at 200 K": {"pure": 77.1, "with_defects": 34.7}, "at 400 K": {"pure": 35.0, "with_defects": 20.3}, "at 600 K": {"pure": 21.8, "with_defects": 14.3}, "with boundaries that limit free paths to 20 nm, at 300 K": {"pure": 7.3, "with_defects": 5.4}, "with boundaries that limit free paths to 100 nm, at 300 K": {"pure": 16.0, "with_defects": 9.45}, "with boundaries that limit free paths to 1000 nm, at 300 K": {"pure": 30.3, "with_defects": 15.0}}, "below_which_half_of_the_heat_is_carried_by_relaxation_times_at_300_K": {"frequency_THz": {"pure": 1.4}, "free_path_nm": {"pure": 370}}, "mean_scattering_rates_of_phonons_at_300_K_per_ns": {"0.5 THz": {"by_the_defects": 0.17, "by_their_mass_alone": 0.034, "by_their_bonds_alone": 0.14, "in_the_pure_crystal": 0.77}, "1 THz": {"by_the_defects": 4.1, "by_their_mass_alone": 0.86, "by_their_bonds_alone": 3.1, "in_the_pure_crystal": 3.5}, "1.5 THz": {"by_the_defects": 160, "by_their_mass_alone": 21, "by_their_bonds_alone": 77, "in_the_pure_crystal": 12}, "2 THz": {"by_the_defects": 120, "by_their_mass_alone": 39, "by_their_bonds_alone": 120, "in_the_pure_crystal": 34}, "3 THz": {"by_the_defects": 72, "by_their_mass_alone": 19, "by_their_bonds_alone": 67, "in_the_pure_crystal": 80}, "4 THz": {"by_the_defects": 16, "by_their_mass_alone": 13, "by_their_bonds_alone": 6.3, "in_the_pure_crystal": 99}}}, "lowest_resonance": {"frequency_THz": 1.6}, "the_guest's_neighbours": [{"to": "4 Ge", "distance_Å": 2.51, "stretching_constant_eV_per_Å2": 9.8}], "Ge's_neighbours_in_the_pure_crystal": [{"to": "4 Ge", "distance_Å": 2.47, "stretching_constant_eV_per_Å2": 6.6}], "principal_stiffnesses_against_moving_that_atom_alone_eV_per_Å2": {"Ta": [15.0, 15.0, 15.0], "Ge in the pure crystal": [10.9, 10.9, 10.9]}}}, "agreement": "At 300 K, 1e20 of these defects per cm³ lower the mean conductivity by 45% in r²SCAN, 47% in HSE06 and 47% in PBEsol. So the methods roughly agree on the added resistivity, whose largest value is 1.34 times the smallest. Beside that of the Ge that it replaces, the guest's mean stiffness is 34% higher in r²SCAN, 29% higher in HSE06 and 37% higher in PBEsol. In r²SCAN and HSE06 the changes of mass and of the bonds scatter about equally; in PBEsol the change of the bonds alone scatters more than that of mass. The lowest resonance is at 1.9 THz in r²SCAN, 1.8 THz in HSE06 and 1.6 THz in PBEsol.", "structure": {"host": {"cell_in_Å": {"r²SCAN": {"a": 5.68}, "HSE06": {"a": 5.675}, "PBEsol": {"a": 5.701}}, "sites_in_r²SCAN": [["Ge", "8a", 0.125, 0.125, 0.125]], "origin_choice": 2, "starting_structure": "a measured one from the Crystallography Open Database"}, "the_guest's_place_in_r²SCAN_as_fractions_of_the_cell": [0.125, 0.125, 0.125], "nearby_atoms_in_r²SCAN_in_Å_from_the_guest_with_x_along_a_and_y_in_the_plane_of_a_and_b": [["Ta", 0.0, 0.0, 0.0], ["Ge", 1.46, -1.45, 1.46], ["Ge", 1.46, 1.46, -1.46], ["Ge", -1.46, -1.46, -1.46], ["Ge", -1.46, 1.46, 1.46], ["Ge", -2.86, -2.86, -0.01], ["Ge", 2.86, 2.86, -0.01], ["Ge", 0.01, 2.86, -2.86], ["Ge", -2.86, -0.01, -2.86], ["Ge", 0.01, -2.86, 2.86], ["Ge", 2.86, -0.01, 2.86], ["Ge", -0.02, 2.86, 2.86], ["Ge", -0.02, -2.86, -2.86], ["Ge", -2.86, 0.02, 2.86], ["Ge", 2.86, 0.02, -2.86], ["Ge", -2.86, 2.86, 0.02], ["Ge", 2.86, -2.86, 0.02]]}, "notes": {"on all the methods": ["These values are for this defect alone, spread at random, with no clusters or precipitates. The higher concentrations may be far more than the crystal can dissolve.", "A charged defect comes with free carriers or with other defects that balance its charge, and their own scattering is left out, as is any heat that carriers conduct. For a shallow dopant, the free carriers can scatter more than the dopant does.", "Scattering by the defect's spin, or by its hopping between equivalent distortions, is left out.", "Spin–orbit coupling is left out.", "In r²SCAN, the added resistivity at 1e20 per cm³ changes by 2.1% without the finest mesh of wavevectors, by relaxation times, and by 3% if the second neighbours' own force constants come from the strain alone.", "In the small supercell, one k-point leaves a force of up to 0.11 eV/Å in r²SCAN on the structure that was relaxed with several. So the defect feels its periodic images strongly there, and the other methods' differences from r²SCAN are less sure.", "The pure crystal's band gap closes, or nearly so, at Γ in PBEsol. The supercells' k-points avoid Γ, and have a gap.", "The pure crystal's own force constants and scattering rates were calculated once beforehand, in 178 core-hours, which the runs below leave out.", "VASP prints its BRMIX warning once in a charged cell's first, rough run, since that starts from neutral atoms' density. That one is harmless."], "on PBEsol": ["Its highest filled level lies only 0.15 eV below the lowest empty one of that spin. The force constants are sensitive to that gap, and phonons may also scatter by exciting the electrons, which is left out.", "Left free, it lost some of the symmetry of r²SCAN's structure in the small supercell, but gained under 1 meV by that. The single k-point lacks that symmetry too and is the likely cause, so it was relaxed again with the symmetry held, and that is the structure used."]}, "run_times": ["r²SCAN relaxation in VASP, 2 runs (64 to 216 atoms): 554 to 2,279 s each on 32 vCPUs (AMD EPYC).", "r²SCAN relaxation in VASP (64 atoms): 134 s on 16 vCPUs (AMD EPYC).", "r²SCAN force constants in VASP (64 atoms): 1,432 s on 16 vCPUs (Intel Xeon).", "the change in the force constants, and the supercell's stability, 4 runs: 1 to 3 s each on 4 vCPUs (AMD EPYC).", "r²SCAN force constants in VASP, 2 runs (216 atoms): 2,045 to 4,097 s each on 32 vCPUs (AMD EPYC, Intel Xeon).", "the change in the force constants, matched between the supercells, 3 runs: 2 s each on 4 vCPUs (Intel Xeon).", "the T-matrix, and the Boltzmann equation in phono3py, 3 runs: 271 to 518 s each on 16 vCPUs (AMD EPYC).", "the scattering's phase shifts, for any resonances, 3 runs: 81 to 107 s each on 16 vCPUs (AMD EPYC, Intel Xeon).", "HSE06 relaxation in VASP (64 atoms): 1,017 s on 16 vCPUs (Intel Xeon).", "HSE06 single point, with the orbitals' phases, in VASP (64 atoms): 500 s on 16 vCPUs (Intel Xeon).", "HSE06 force constants in VASP, 2 runs (64 atoms): 1,740 to 2,102 s each on 16 vCPUs (AMD EPYC, Intel Xeon).", "PBEsol relaxation in VASP, 2 runs (64 atoms): 126 to 255 s each on 16 vCPUs (AMD EPYC, Intel Xeon).", "PBEsol force constants in VASP (64 atoms): 425 s on 16 vCPUs (AMD EPYC)."]}